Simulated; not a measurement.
{"formula": "Ca3UPu2N6", "space_group": "C2/m", "property": "relaxed structure and formation energy", "method": {"name": "r²SCAN", "program": "dft", "known_error": "On compounds of Pa to Cm in our tests, with or without rVV10, it missed over 50 measured formation enthalpies by 0.07 to 0.08 eV per atom and 147 volumes by 2.2% on average."}, "notes": ["A learned potential took the relaxation's first steps, and DFT finished it. No distortion of lower symmetry was looked for, except any that an order of spins or orbitals brings, so the crystal may be unstable against one.", "The values with spin–orbit coupling rest on a further run, with no atom moved and the spins started along c. All the others leave it out. With Pa to Cm we haven't tested the coupling's effect on the formation energy against measurement, and it can differ much between functionals and between programs.", "The hull is built from a list of measured and predicted phases of these elements, in the same method. Most of those were relaxed by a learned potential and then loosely by DFT, which in a few left the potential's cell as it was.", "In our tests the cohesive energies of Th to Cm missed by up to 1 eV per atom.", "The density takes Pu's mass number as 244.", "A label such as Ca1 counts that element's sites, in the structure's order.", "Our list of phases has no other structure of this formula, so none was compared.", "A partly filled 5f shell has several states in r²SCAN, and a calculation can end in one that is up to 0.1 eV per atom above the lowest, with another gap and another ranking of the magnetic orders. In our tests, r²SCAN's volumes for metals with moments on uranium, plutonium or americium ran from 6% too small to 15% too large. In our tests against measurement, r²SCAN bound U₂N₃ too strongly, by 0.12 to 0.15 eV per atom, though it had UN's formation energy right.", "The moments on uranium and plutonium are the spins alone, without the orbital moment, which opposes the spin and is usually as large or larger. The real moments on uranium and plutonium, and their order, may be quite different, and in many such metals they vanish. With five 5f electrons plutonium's real moment is about 1 μB at most, and with six it is zero, so a larger spin here doesn't mean a larger real moment.", "Uranium and plutonium have no stable isotopes, so this crystal is radioactive.", "r²SCAN can give a metal moments that are too large, or that the real one lacks, and can choose the wrong order."], "caution": "Some of these results are doubtful; see the notes after them.", "structure": {"cell": {"a": 6.081, "b": 10.555, "c": 6.045, "beta": 109.81}, "sites": [["Ca", "2a", 0, 0, 0], ["Ca", "4g", 0, 0.3342, 0], ["U", "2d", 0, 0.5, 0.5], ["Pu", "4h", 0, 0.1672, 0.5], ["N", "4i", 0.2507, 0, 0.7151], ["N", "8j", 0.2319, 0.3413, 0.7209]], "relaxed_in": "r²SCAN", "before_relaxation": {"source": "a calculated one from the Alexandria database", "space_group": "C2/m", "cell": {"a": 6.079, "b": 10.529, "c": 6.025, "beta": 109.67}, "sites": [["Ca", "2a", 0, 0, 0], ["Ca", "4g", 0, 0.333, 0], ["U", "2d", 0, 0.5, 0.5], ["Pu", "4h", 0, 0.1667, 0.5], ["N", "4i", 0.2528, 0, 0.7116], ["N", "8j", 0.2306, 0.3408, 0.7143]]}}, "values": {"formation_energy_eV_per_atom": -1.529, "energy_above_hull_meV_per_atom": 11, "cohesive_energy_eV_per_atom": 5.44, "band_gap_eV": 0.0, "states_at_fermi_level_per_eV_per_atom": 0.26, "unenhanced_sommerfeld_coefficient_mJ_per_K2_per_mol_of_atoms": 0.6, "density_g_per_cm3": 8.47, "volume_Å3_per_atom": 15.21, "magnetic_order": "ferromagnetic", "kind_of_order_is_decided_in_this_method": false, "net_moment_μB_per_formula_unit": 10.0, "formation_energy_with_spin_orbit_eV_per_atom": -1.559, "band_gap_with_spin_orbit_eV": 0.0, "states_at_fermi_level_with_spin_orbit_per_eV_per_atom": 0.34, "dimensions_of_bonding": 3, "is_polar": false, "nearest_neighbours_Å": {"U–N": 2.3, "Pu–N": 2.41, "Ca–N": 2.54}, "neighbours": {"Ca1": "6 N (4 at 2.54 and 2 at 2.66 Å) [CaN₆ octahedron, angles 83 to 97°]", "Ca2": "6 N (2 at 2.54, 2 at 2.56 and 2 at 2.66 Å) [CaN₆ octahedron, angles 82 to 95°]", "U": "6 N (4 at 2.30 and 2 at 2.31 Å), 6 Ca at 3.49 Å and 6 Pu (2 at 3.51 and 4 at 3.52 Å) [UN₆ octahedron, angles 86 to 94°]", "Pu": "6 N (2 at 2.41, 2 at 2.42 and 2 at 2.43 Å), 6 Ca (2 at 3.49 and 4 at 3.50 Å), 3 Pu (2 at 3.51 and 1 at 3.53 Å) and 3 U (1 at 3.51 and 2 at 3.52 Å) [PuN₆ octahedron, angles 81 to 97°]", "N1": "1 U at 2.31 Å, 2 Pu at 2.41 Å and 3 Ca (2 at 2.56 and 1 at 2.66 Å)", "N2": "1 U at 2.30 Å, 2 Pu at 2.42 and 2.43 Å and 3 Ca (2 at 2.54 and 1 at 2.66 Å)"}, "shortest_distances_of_other_pairs_Å": {"Ca–Ca": 3.5}, "lowest_mixture_of_other_formulas": [{"formula": "Ca2UN3", "space_group": "Fddd", "share_of_atoms": 0.5, "formation_energy_eV_per_atom": -1.584, "structure_is_by_analogy": true}, {"formula": "CaPu3N4", "space_group": "P2/c", "share_of_atoms": 0.333, "formation_energy_eV_per_atom": -1.52, "structure_is_by_analogy": true}, {"formula": "CaPuN2", "space_group": "R-3m", "share_of_atoms": 0.167, "formation_energy_eV_per_atom": -1.448, "structure_is_from": "Alexandria"}], "energy_above_that_mixture_meV_per_atom": 11}, "notes_on_the_results": {"notes": ["The states at the Fermi level are averaged over about 0.1 eV. Its bands overlap so little that this average may be what gives it most of them, so they and the Sommerfeld coefficient are only rough.", "Through its 6 N, each Ca shares edges with 6 Ca, 2 U and 4 Pu, and corners with 2 U and 4 Pu. Through its 6 N, U shares edges with 6 Ca and 6 Pu, and corners with 6 Ca. Through its 6 N, Pu shares edges with 6 Ca, 3 U and 3 Pu, and corners with 6 Ca.", "The formation energy is relative to fcc Ca, α-U, distorted δ-Pu (not its usual form, antiferromagnetic in r²SCAN, unlike the real metal) and N₂ molecules.", "The magnetic order is undecided, since an order that lay near or below parallel spins in rougher runs has no final run on this structure.", "A distortion to a lower symmetry strains the crystal by up to 0.4% and shifts atoms by up to 0.03 Å, which is averaged out in the structure that is given. Before that averaging, Pu has 6 N at 2.40 to 2.45 Å; U has 6 N (2 at 2.28, 2 at 2.31 and 2 at 2.32 Å).", "It has no gap, as the valence and conduction bands overlap, by at least 0.08 eV. DFT can miss strong correlation in the 5f bands of uranium and plutonium, so the real states at the Fermi level may be quite different.", "With spin–orbit coupling it has no gap, as the valence and conduction bands, of both spins together, overlap by at least 0.08 eV. Without it there is none, as they overlap by at least 0.08 eV. The two overlaps come from different k-points, so a change in them needn't all be the coupling's."]}, "run_times": {"relaxation_and_ground_state": ["The learned potential PET-OMat, first guess at the structure, which DFT may not use (12 atoms): 8 s on 4 vCPUs (AMD EPYC).", "r²SCAN single point (12 atoms, 60 k-points, spin-polarised): 1.9 min on 4 vCPUs (Intel Xeon).", "r²SCAN single point, 28 runs (spin-polarised): from 49 s (12 atoms, 288 k-points, light settings) to 28 min (24 atoms, 256 k-points) on 16 vCPUs, summing to 2.4 h.", "r²SCAN single point (24 atoms, 144 k-points, spin-polarised, light settings): 6.9 min on 32 vCPUs (Intel Xeon).", "r²SCAN relaxation, 4 runs (spin-polarised): from 5.1 min (12 atoms, 252 k-points, 9 steps) to 54 min (24 atoms, 108 k-points, 17 steps) on 16 vCPUs (Intel Xeon), summing to 1.7 h.", "r²SCAN single point with band energies, 6 runs (12 atoms, 504 k-points, spin-polarised): from 3.9 min (bands at 15 k-points) to 5.8 min (bands at 361 k-points) on 16 vCPUs (Intel Xeon), summing to 30 min.", "r²SCAN single point with density of states (12 atoms, 5×5×5 k-mesh, 10×10×10 k-mesh for the density of states, spin-polarised): 2.4 min on 16 vCPUs (Intel Xeon).", "r²SCAN+SOC single point with density of states (12 atoms, 5×5×5 k-mesh, 10×10×10 k-mesh for the density of states): 25 min on 16 vCPUs (Intel Xeon).", "r²SCAN+SOC single point with band energies (12 atoms, 5×5×5 k-mesh, bands at 16 k-points): 7.1 min on 16 vCPUs (Intel Xeon).", "Together these used 87 vCPU-hours."]}}